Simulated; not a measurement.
{"formula": "HfAg2Zn", "space_group": "Fm-3m", "property": "relaxed structure and formation energy", "method": {"name": "r²SCAN", "program": "dft", "known_error": "On alloys and other crystals with few anions or none in our tests, it missed measured formation enthalpies by 0.05 eV per atom and volumes by 1.5% on average. Its competing phases and elements may have used any of our builds. Put on one zero, their energies agreed within 0.13 meV per atom in nine of ten, but about one magnetic run in fifty ended in another state."}, "notes": ["A learned potential took the relaxation's first steps, and DFT finished it. No distortion of lower symmetry was looked for, except any that an order of spins or orbitals brings, so the crystal may be unstable against one.", "The values with spin–orbit coupling rest on a further run, with no atom moved. All the others leave it out.", "The hull is built from a list of measured and predicted phases of these elements, in the same method. Most of those were relaxed by a learned potential and then loosely by DFT, which in a few left the potential's cell as it was.", "In our tests the cohesive energies of 22 transition metals missed by 0.4 eV per atom on average, and a compound carries its elements' errors in proportion.", "The states at the Fermi level are averaged over about 0.1 eV.", "The formation energy is relative to hcp Hf, fcc Ag and hcp Zn.", "Our list of phases has no other structure of this formula, so none was compared."], "structure": {"cell": {"a": 6.515}, "sites": [["Hf", "4a", 0, 0, 0], ["Ag", "8c", 0.25, 0.25, 0.25], ["Zn", "4b", 0.5, 0.5, 0.5]], "relaxed_in": "r²SCAN", "before_relaxation": {"source": "a calculated one from the Alexandria database", "space_group": "Fm-3m", "cell": {"a": 6.572}, "sites": [["Hf", "4a", 0, 0, 0], ["Ag", "8c", 0.25, 0.25, 0.25], ["Zn", "4b", 0.5, 0.5, 0.5]]}}, "values": {"formation_energy_eV_per_atom": -0.009, "energy_above_hull_meV_per_atom": 126, "cohesive_energy_eV_per_atom": 3.4, "band_gap_eV": 0.0, "states_at_fermi_level_per_eV_per_atom": 0.35, "unenhanced_sommerfeld_coefficient_mJ_per_K2_per_mol_of_atoms": 0.82, "density_g_per_cm3": 11.04, "volume_Å3_per_atom": 17.28, "magnetic_order": "none", "formation_energy_with_spin_orbit_eV_per_atom": -0.009, "band_gap_with_spin_orbit_eV": 0.0, "states_at_fermi_level_with_spin_orbit_per_eV_per_atom": 0.35, "dimensions_of_bonding": 3, "is_polar": false, "nearest_neighbours_Å": {"Ag–Zn": 2.82, "Hf–Ag": 2.82}, "neighbours": {"Hf": "8 Ag at 2.82 Å and 6 Zn at 3.26 Å", "Ag": "4 Hf at 2.82 Å, 4 Zn at 2.82 Å and 6 Ag at 3.26 Å", "Zn": "8 Ag at 2.82 Å and 6 Hf at 3.26 Å"}, "lowest_mixture_of_other_formulas": [{"formula": "HfZn2", "space_group": "Fd-3m", "share_of_atoms": 0.375, "formation_energy_eV_per_atom": -0.288, "structure_is_from": "the Materials Project"}, {"formula": "Ag", "share_of_atoms": 0.375}, {"formula": "HfAg", "space_group": "P4/nmm", "share_of_atoms": 0.25, "formation_energy_eV_per_atom": -0.11, "structure_is_from": "the Materials Project"}], "energy_above_that_mixture_meV_per_atom": 126}, "notes_on_the_results": {"notes": ["The relaxed crystal is itself among the listed phases, one built by analogy with a form of HfAu₂Zn.", "No lower state came from starting with parallel or opposed spins."]}, "run_times": {"relaxation_and_ground_state": ["The learned potential PET-MAD, first guess at the structure, which DFT may not use (4 atoms): 10 s on 4 vCPUs (Intel Xeon).", "r²SCAN single point, 7 runs: from 4 s (4 atoms, 8×8×8 k-mesh, spin-polarised, light settings) to 9 s (8 atoms, 256 k-points, spin-polarised, light settings) on 4 vCPUs, summing to 51 s.", "r²SCAN relaxation, 2 runs (4 atoms, 4 steps): 9 s (8×8×8 k-mesh) and 17 s (15×15×15 k-mesh) on 4 vCPUs (Intel Xeon).", "r²SCAN single point with band energies (4 atoms, 9×9×9 k-mesh, bands at 108 k-points): 11 s on 4 vCPUs (Intel Xeon).", "r²SCAN single point with density of states (4 atoms, 2,000 k-points): 13 s on 4 vCPUs (Intel Xeon).", "r²SCAN+SOC single point with density of states (4 atoms, 2,000 k-points): 7 s on 16 vCPUs (Intel Xeon).", "Together these used 9.3 vCPU-minutes."]}}